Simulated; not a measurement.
{"formula": "Y8CP3Se4", "space_group": "R-3m", "property": "plasma frequency and Fermi velocity", "method": {"name": "r²SCAN", "program": "The DFT code and BoltzTraP2 26.3.1", "known_error": "In our tests on 28 metals, its plasma frequencies missed the measured ones by 13% in the median and were mostly too high, most of all in the magnets Fe and FeSn, at 1.7 and 2.6 times the measured."}, "notes": ["BoltzTraP2 interpolated the bands from 189 irreducible k-points. The sums over the Fermi surface are at 300 K, without spin–orbit coupling. The plasma frequency is Drude's, unscreened. All electrons are taken to have one mean free path λ, which isn't calculated. Correlations that make electrons heavier are left out."], "structure": {"cell": {"a": 7.946, "c": 19.908}, "sites": [["Y", "6c", 0, 0, 0.2566], ["Y", "18h", 0.1568, 0.8432, 0.0728], ["C", "3a", 0, 0, 0], ["P", "9e", 0.5, 0, 0], ["Se", "3b", 0, 0, 0.5], ["Se", "9d", 0.5, 0, 0.5]], "relaxed_in": "r²SCAN", "starting_structure": "a calculated one from the Alexandria database"}, "values": {"plasma_frequency_eV": 3.82, "rms_fermi_velocity_1e5_m_per_s": 6.47, "resistivity_times_mean_free_path_1e-16_ohm_m2": 22.6, "lowest_plasma_frequency_eV": 3.26, "highest_plasma_frequency_eV": 4.07, "resistivity_times_mean_free_path_along_best_axis_1e-16_ohm_m2": 20.2, "resistivity_times_mean_free_path_along_worst_axis_1e-16_ohm_m2": 29.9}, "ground_state": {"method": "r²SCAN", "program": "dft", "energy_above_hull_meV_per_atom": 10, "magnetic_order": "none"}, "notes_on_the_results": {"notes": ["The plasma frequency is 4.07 eV in the ab plane and 3.26 along c, with a root mean square of 3.82. On their own k-mesh, these sums have 0.30 states per eV and atom at the Fermi level.", "The resistivity times λ is 20.2 × 10⁻¹⁶ Ω m² in the ab plane and 29.9 along c, with a harmonic mean of 22.6."]}, "run_times": {"this_property": ["r²SCAN single point with band energies, 5 runs (16 atoms, 5×5×5 k-mesh): from 9 s (bands at 32 k-points) to 33 s (bands at 320 k-points) on 16 vCPUs, summing to 1.8 min.", "BoltzTraP2, band interpolation and Boltzmann transport, 3 runs (16 atoms, 4 bands): from 3 s (32 irreducible k-points) to 3 s (189 irreducible k-points) on 4 vCPUs (Intel Xeon), summing to 9 s.", "Together these used 30 vCPU-minutes."]}}